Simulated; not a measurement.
{"material": "P4/mmm NbIr(101) on Fm-3m YSe(100)", "family": "joints between two conductors", "design": {"substrate": "YSe", "film": "NbIr", "fit": 1}, "method": "One abrupt interface between two stoichiometric slabs in vacuum, at 0 K, with the film strained to the substrate. Indices are on the axes of each space group's standard setting. Each crystal was relaxed beforehand in r²SCAN+rVV10 in VASP. The learned potential PET-MAD ranked its faces and endings, and with D3 chose the arrangement, and but for magnetic metals and some other magnets set the film's thinning and inner displacements and each slab's far face, which DFT holds as they are. r²SCAN+rVV10 in our DFT code (PAW, 480 eV, dipole correction) relaxed up to 6 Å on each side of the interface, and the same atoms of each slab alone, for up to three pairs of endings. The values are those of the pair with the highest work of separation less the cost of its two cuts, which is the potential's less what the bare slabs gain in DFT.", "check_against_measurements": {"summary": "The works were compared with published values for 30 pairs. The 6 pairs of solid elements, whose values rest on estimated surface energies, were 0.27 J/m² off (root mean square), but the 24 of a metal on a carbide, nitride or boride, mostly measured as liquid drops and then raised by 28% (the median by which the solid metals' calculated surface energies exceed their liquids' measured surface tensions), were 1.3 J/m² too high on average, and their differences hardly beat predicting none (1.15 against 1.26 J/m²). The work functions of 41 faces, nearly all of elements, were 0.31 eV off, and 0.11 eV too low on average. Works between other compounds, and the distance, are unchecked. About a fifth of the library was added after this comparison: most of its magnets, ordered alloys and semimetals, every crystal of over 24 atoms, and those with Pr, Nd or a noble gas.", "properties": {"work of separation": {"bar": "missed, with an error in a change of 1.18 J/m², against a bar of 0.45 and 1.44 for predicting no change", "least_change_taken_as_resolved": "1.45 J/m²"}, "contact potential": {"bar": "missed, with an error in a change of 0.41 eV, against a bar of 0.30 and 0.82 for predicting no change", "least_change_taken_as_resolved": "0.45 eV"}}}, "warnings": ["Nothing tests how far the two crystals would react in time, or whether this interface could be grown. Other faces, endings or oxygen contents can give very different values."], "substrate": {"formula": "YSe", "space_group": "Fm-3m", "lattice_lengths_A": [5.742, 5.742, 5.742], "face": "(100)", "cells_in_the_ending": 1, "outer_planes_before_relaxing": "YSe, YSe at 2.9 Å", "on_the_relaxed_bare_face": "each element's outermost atom lies at a depth of 0.0 Å for Se and 0.5 Å for Y", "bare_work_function_eV": 2.74}, "film": {"formula": "NbIr", "space_group": "P4/mmm", "lattice_lengths_A": [2.853, 2.853, 3.857], "face": "(101)", "cells_in_the_ending": 1, "outer_planes_before_relaxing": "NbIr, NbIr at 2.3 Å", "on_the_relaxed_bare_face": "each element's outermost atom lies at a depth of 0.0 Å for Nb and 0.3 Å for Ir", "note": "The lattice lengths are the unstrained crystal's, and the bare levels the strained film's.", "bare_work_function_eV": 4.35}, "fit": "6 cells of NbIr(101) on 5 of YSe(100), with [010] along [001], in 82.4 Å² and 122 atoms; the film is strained by +0.6% and −0.3% in the plane and −0.1% along its normal", "values": {"work_of_separation_J_per_m2": 1.95, "shortest_distance_across_A": 2.89, "contact_potential_eV": 1.61}, "standard_errors": {}, "definitions": {"work_of_separation_J_per_m2": "The energy to part the interface into two relaxed slabs, with the film still strained.", "shortest_distance_across_A": "The shortest distance between an atom of the substrate and one of the film.", "contact_potential_eV": "The film's work function less the substrate's, on the bare faces that join."}, "search": ["the learned potential PET-MAD, with D3's dispersion, relaxed 32 placings, and has a work of separation of 2.14 J/m² for this one", "YSe ends, before relaxing and in one cell of its face, in YSe, YSe at 2.9 Å", "NbIr ends, before relaxing and in one cell of its face, in NbIr, NbIr at 2.3 Å", "NbIr's (101) is (111) on the fcc-like axes that are often used for it"], "other_endings": [], "bonding": "shortest distance across 2.89 Å (Ir–Y, the film's atom first); contacts within 1.17 times their covalent radii and 0.7 Å of both atoms' shortest: Ir–Y 9.7 per nm² at 2.89–3.13 Å, Nb–Se 3.6 per nm² at 2.91–3.23 Å, Nb–Y 8.5 per nm² at 2.92–3.59 Å", "structure": {"cell_A": [[4.06, 4.06, 0.0], [-12.18, 8.12, 0.0], [0.0, 0.0, 40.32]], "symbols": "Y Se Y Se Y Se Y Se Y Se Y Se Y Se Y Se Y Se Y Se Y Se Y Se Y Se Y Se Y Se Y Se Y Se Y Se Y Se Y Se Y Se Y Se Y Se Y Se Y Se Nb Ir Nb Ir Nb Ir Nb Ir Nb Ir Nb Ir Nb Ir Nb Ir Nb Ir Nb Ir Nb Ir Nb Ir Nb Ir Nb Ir Nb Ir Nb Ir Nb Ir Nb Ir Nb Ir Nb Ir Nb Ir Nb Ir Nb Ir Nb Ir Nb Ir Nb Ir Nb Ir Nb Ir Nb Ir Nb Ir Nb Ir Nb Ir Nb Ir Nb Ir Nb Ir Nb Ir", "substrate_atoms": 50, "positions_from_the_learned_potential_A": [[-8.12, 8.12, 7.44], [-6.09, 10.15, 7.05], [-6.09, 10.14, 10.02], [-8.12, 8.12, 10.17], [-8.12, 8.12, 12.96], [-6.09, 10.15, 12.96], [-6.07, 10.13, 15.8], [-8.14, 8.14, 15.92], [-8.29, 8.29, 19.21], [-5.96, 10.02, 18.63], [-4.06, 4.06, 7.44], [-2.03, 6.09, 7.05], [-2.03, 6.08, 10.02], [-4.06, 4.06, 10.17], [-4.06, 4.06, 12.96], [-2.03, 6.09, 12.96], [-2.03, 6.09, 15.76], [-4.06, 4.06, 15.93], [-4.1, 4.1, 19.11], [-2.03, 6.09, 18.64], [-4.06, 8.12, 7.44], [-6.09, 6.09, 7.05], [-6.09, 6.08, 10.02], [-4.06, 8.12, 10.17], [-4.06, 8.12, 12.96], [-6.09, 6.09, 12.96], [-6.1, 6.1, 15.76], [-4.05, 8.11, 15.89], [-3.99, 8.04, 19.2], [-6.14, 6.14, 18.53], [-8.12, 12.18, 7.44], [-10.15, 10.15, 7.05], [-10.15, 10.14, 10.02], [-8.12, 12.18, 10.17], [0.0, 0.0, 12.96], [2.03, 2.03, 12.96], [2.01, 2.05, 15.82], [-8.1, 12.16, 15.93], [-7.93, 11.99, 19.25], [1.92, 2.14, 18.68], [-0.0, 4.06, 7.44], [-2.03, 2.03, 7.05], [-2.03, 2.02, 10.02], [-0.0, 4.06, 10.17], [0.0, 4.06, 12.96], [-2.03, 2.03, 12.96], [-2.02, 2.03, 15.76], [-0.01, 4.07, 15.89], [-0.07, 4.12, 19.17], [-2.01, 2.01, 18.53], [-5.22, 9.28, 33.27], [-4.54, 6.57, 33.08], [-3.51, 7.57, 30.83], [-6.19, 8.22, 31.06], [-2.33, 6.38, 28.62], [-5.03, 7.06, 28.62], [-4.51, 8.57, 26.32], [-3.84, 5.87, 26.32], [-3.32, 7.38, 23.94], [-6.01, 8.1, 24.01], [-5.51, 9.56, 21.59], [-4.68, 6.73, 21.73], [-1.83, 5.89, 33.27], [-1.16, 3.19, 33.08], [-0.13, 4.18, 30.83], [-2.81, 4.84, 31.06], [1.06, 3.0, 28.62], [-1.65, 3.68, 28.62], [-1.13, 5.19, 26.32], [-0.45, 2.48, 26.32], [0.09, 3.97, 23.93], [-2.61, 4.72, 24.04], [-2.0, 6.06, 21.49], [-1.33, 3.4, 21.72], [1.55, 2.51, 33.27], [-9.95, 7.92, 33.08], [-8.93, 8.92, 30.83], [0.58, 1.45, 31.06], [-7.74, 7.74, 28.62], [-10.45, 8.42, 28.62], [-9.93, 9.92, 26.32], [-9.25, 7.22, 26.32], [-8.73, 8.73, 24.03], [0.76, 1.31, 24.0], [1.51, 2.55, 21.57], [-10.13, 8.09, 21.71], [-7.25, 7.25, 33.27], [-6.57, 4.54, 33.08], [-5.54, 5.54, 30.83], [-8.22, 6.19, 31.06], [-4.36, 4.35, 28.62], [-7.06, 5.03, 28.62], [-6.54, 6.54, 26.32], [-1.81, 7.9, 26.32], [-5.37, 5.37, 24.1], [-8.1, 6.01, 24.01], [-7.3, 7.3, 21.9], [-6.74, 4.68, 21.73], [-3.86, 3.86, 33.27], [0.87, 5.22, 33.08], [-2.16, 2.15, 30.83], [-0.78, 6.87, 31.06], [-0.97, 0.97, 28.62], [0.38, 5.71, 28.62], [-3.16, 3.16, 26.32], [1.58, 4.51, 26.32], [-1.97, 1.97, 24.07], [-0.66, 6.67, 24.04], [-4.04, 4.03, 22.01], [0.65, 5.39, 21.72], [-0.48, 0.48, 33.27], [-7.92, 9.95, 33.08], [-6.9, 10.95, 30.83], [2.61, 3.48, 31.06], [-5.71, 9.77, 28.62], [-8.42, 10.45, 28.62], [-7.9, 11.95, 26.32], [-7.22, 9.25, 26.32], [-6.71, 10.77, 24.01], [2.76, 3.3, 24.0], [-0.82, 0.82, 21.87], [-8.1, 10.13, 21.71]], "relaxed_positions_A": [[-8.12, 8.12, 7.44], [-6.09, 10.15, 7.05], [-6.09, 10.14, 10.02], [-8.12, 8.12, 10.17], [-8.12, 8.12, 12.96], [-6.09, 10.15, 12.96], [-6.08, 10.14, 15.81], [-8.14, 8.14, 15.92], [-8.28, 8.28, 19.27], [-6.0, 10.06, 18.61], [-4.06, 4.06, 7.44], [-2.03, 6.09, 7.05], [-2.03, 6.08, 10.02], [-4.06, 4.06, 10.17], [-4.06, 4.06, 12.96], [-2.03, 6.09, 12.96], [-2.03, 6.09, 15.8], [-4.07, 4.07, 15.93], [-4.09, 4.09, 19.16], [-2.04, 6.1, 18.66], [-4.06, 8.12, 7.44], [-6.09, 6.09, 7.05], [-6.09, 6.08, 10.02], [-4.06, 8.12, 10.17], [-4.06, 8.12, 12.96], [-6.09, 6.09, 12.96], [-6.11, 6.11, 15.8], [-4.06, 8.12, 15.89], [-4.01, 8.07, 19.33], [-6.14, 6.14, 18.55], [-8.12, 12.18, 7.44], [-10.15, 10.15, 7.05], [-10.15, 10.14, 10.02], [-8.12, 12.18, 10.17], [0.0, 0.0, 12.96], [2.03, 2.03, 12.96], [2.01, 2.05, 15.82], [-8.12, 12.18, 15.93], [-7.97, 12.02, 19.33], [1.92, 2.13, 18.66], [-0.0, 4.06, 7.44], [-2.03, 2.03, 7.05], [-2.03, 2.02, 10.02], [-0.0, 4.06, 10.17], [0.0, 4.06, 12.96], [-2.03, 2.03, 12.96], [-2.03, 2.03, 15.8], [-0.02, 4.07, 15.89], [-0.07, 4.13, 19.29], [-2.03, 2.02, 18.55], [-5.14, 9.2, 33.34], [-4.46, 6.49, 33.14], [-3.43, 7.49, 30.89], [-6.11, 8.14, 31.13], [-2.25, 6.31, 28.68], [-4.95, 6.99, 28.68], [-4.43, 8.49, 26.39], [-3.75, 5.79, 26.39], [-3.26, 7.33, 23.97], [-5.94, 8.03, 24.11], [-5.51, 9.56, 21.76], [-4.74, 6.74, 21.8], [-1.75, 5.82, 33.34], [-1.08, 3.11, 33.14], [-0.05, 4.11, 30.89], [-2.73, 4.76, 31.13], [1.14, 2.92, 28.68], [-1.57, 3.6, 28.68], [-1.05, 5.11, 26.39], [-0.37, 2.41, 26.39], [0.13, 3.93, 23.94], [-2.55, 4.66, 24.11], [-2.03, 6.08, 21.57], [-1.39, 3.42, 21.78], [1.63, 2.43, 33.34], [-9.87, 7.84, 33.14], [-8.84, 8.84, 30.89], [0.66, 1.38, 31.13], [-7.66, 7.66, 28.68], [-10.36, 8.34, 28.68], [-9.85, 9.85, 26.39], [-9.17, 7.14, 26.39], [-8.71, 8.71, 24.09], [0.8, 1.25, 24.1], [1.48, 2.58, 21.71], [-10.14, 8.12, 21.77], [-7.17, 7.17, 33.34], [-6.49, 4.46, 33.14], [-5.46, 5.46, 30.89], [-8.14, 6.11, 31.13], [-4.28, 4.28, 28.68], [-6.98, 4.96, 28.68], [-6.46, 6.46, 26.39], [-1.72, 7.82, 26.39], [-5.33, 5.33, 24.17], [-8.03, 5.95, 24.11], [-7.37, 7.37, 22.02], [-6.75, 4.73, 21.8], [-3.78, 3.79, 33.34], [0.95, 5.14, 33.14], [-2.08, 2.08, 30.89], [-0.7, 6.79, 31.13], [-0.89, 0.89, 28.68], [0.46, 5.63, 28.68], [-3.08, 3.08, 26.39], [1.66, 4.44, 26.39], [-1.93, 1.93, 24.13], [-0.59, 6.62, 24.11], [-4.08, 4.07, 22.08], [0.63, 5.44, 21.78], [-0.4, 0.4, 33.34], [-7.84, 9.87, 33.14], [-6.81, 10.87, 30.89], [2.69, 3.41, 31.13], [-5.63, 9.69, 28.68], [-8.33, 10.37, 28.68], [-7.82, 11.88, 26.39], [-7.14, 9.17, 26.39], [-6.67, 10.73, 24.05], [2.81, 3.26, 24.09], [-0.8, 0.8, 21.98], [-8.12, 10.14, 21.78]], "largest_force_eV_per_A": 0.076}, "run_times": ["structure search with the learned potential PET-MAD and D3 (122 atoms): 251 s on 16 vCPUs (AMD EPYC).", "r²SCAN+rVV10 relaxation of a slab in our DFT code, 3 runs (50 to 122 atoms): 98 to 435 s each on 16 vCPUs (Intel Xeon).", "r²SCAN+rVV10 single point of a slab in our DFT code, 3 runs (50 to 122 atoms): 38 to 277 s each on 16 vCPUs (AMD EPYC, Intel Xeon)."]}